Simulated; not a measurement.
{"formula": "GdPSeS3", "space_group": "P2_1/m", "property": "band gap", "method": {"name": "HSE06, without phonons or spin–orbit coupling", "program": "dft", "known_error": "In our tests on 150 semiconductors to which it gave 1 to 4 eV, HSE06 missed the measured gap by 0.3 eV on average, and was up to about 1 eV too narrow in ionic ones."}, "notes": ["HSE06 with spin–orbit coupling isn't set up here for magnets.", "Coordinates of k are in the reciprocal axes of the conventional cell.", "The remaining notes are on the crystal's structure and ground state.", "r²SCAN+rVV10 can choose the wrong magnetic order, or give one to a crystal that really has none."], "caution": "The crystal's structure or ground state is in some doubt; see the notes after the results.", "structure": {"cell": {"a": 6.508, "b": 6.463, "c": 6.866, "beta": 93.36}, "sites": [["Gd", "2e", 0.2073, 0.25, 0.4305], ["P", "2e", 0.7028, 0.25, 0.2892], ["Se", "2e", 0.6343, 0.25, 0.6039], ["S", "2e", 0.4468, 0.25, 0.1136], ["S", "4f", 0.1069, 0.5022, 0.7538]], "relaxed_in": "r²SCAN+rVV10", "starting_structure": "a calculated one from the Open Quantum Materials Database"}, "values": {"band_gap_eV": 2.59, "gap_type": "indirect", "valence_top_at": "Γ", "conduction_bottom_at": "zone-boundary point k = (0.5, 0, −0.5)", "least_direct_gap_eV": 2.68, "least_direct_gap_at": "Γ", "band_gap_with_spin_orbit_eV": null}, "ground_state": {"method": "r²SCAN+rVV10", "program": "dft", "energy_above_hull_meV_per_atom": 11, "band_gap_eV": 1.97, "magnetic_order": "antiferromagnetic", "kind_of_order_is_decided_in_this_method": false}, "notes_on_the_results": {"notes": ["The remaining notes are on the crystal's structure and ground state.", "The crystal's relaxation began in space group P-1 with 12 atoms in the primitive cell, and ended within 0.03 Å of the higher symmetry of space group P2_1/m.", "The magnetic order is undecided, since the lowest states are too close to rank with confidence.", "The gap depends on the order: in r²SCAN+rVV10 and on the same k-points, another state, with a net moment of 7.0 μB per formula unit, has a gap that is 0.14 eV narrower."]}, "run_times": {"this_property": ["HSE06 single point with band energies (12 atoms, 36 k-points, bands at 7 k-points, spin-polarised): 1.8 min on 16 vCPUs (Intel Xeon)."]}}